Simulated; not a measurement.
{"formula": "CdAl4P4Se", "space_group": "R3m", "property": "relaxed structure and formation energy", "method": {"name": "r²SCAN", "program": "dft", "known_error": "On compounds other than oxides and halides in our tests, it missed measured formation enthalpies by 0.06 eV per atom and volumes by 1.6% on average. Its competing phases and elements may have used any of our builds. Put on one zero, their energies agreed within 0.13 meV per atom in nine of ten, but about one magnetic run in fifty ended in another state."}, "notes": ["A learned potential took the relaxation's first steps, and DFT finished it. No distortion of lower symmetry was looked for, except any that an order of spins or orbitals brings, so the crystal may be unstable against one.", "The hull is built from a list of measured and predicted phases of these elements, in the same method. Most of those were relaxed by a learned potential and then loosely by DFT, which in a few left the potential's cell as it was.", "A label such as Al1 counts that element's sites, in the structure's order.", "Our list of phases has no other structure of this formula, so none was compared.", "The gap in r²SCAN is typically 20 to 30% too narrow, by our tests."], "structure": {"cell": {"a": 3.923, "c": 49.153}, "sites": [["Cd", "3a", 0, 0, 0], ["Al", "3a", 0, 0, 0.1938], ["Al", "3a", 0, 0, 0.3992], ["Al", "3a", 0, 0, 0.5909], ["Al", "3a", 0, 0, 0.7965], ["P", "3a", 0, 0, 0.0507], ["P", "3a", 0, 0, 0.2423], ["P", "3a", 0, 0, 0.4477], ["P", "3a", 0, 0, 0.845], ["Se", "3a", 0, 0, 0.6396]], "relaxed_in": "r²SCAN", "before_relaxation": {"source": "a calculated one, made by putting other elements into a structure from the Materials Project or the Crystallography Open Database and relaxing it with the learned potential PET-OMat", "space_group": "R3m", "cell": {"a": 3.956, "c": 49.259}, "sites": [["Cd", "3a", 0, 0, 0], ["Al", "3a", 0, 0, 0.1937], ["Al", "3a", 0, 0, 0.3992], ["Al", "3a", 0, 0, 0.5907], ["Al", "3a", 0, 0, 0.7964], ["P", "3a", 0, 0, 0.0506], ["P", "3a", 0, 0, 0.2424], ["P", "3a", 0, 0, 0.4478], ["P", "3a", 0, 0, 0.8451], ["Se", "3a", 0, 0, 0.6397]]}}, "values": {"formation_energy_eV_per_atom": -0.717, "energy_above_hull_meV_per_atom": 32, "cohesive_energy_eV_per_atom": 3.87, "band_gap_eV": 1.87, "gap_is_direct": false, "least_direct_gap_eV": 2.7, "density_g_per_cm3": 3.22, "volume_Å3_per_atom": 21.83, "magnetic_order": "none", "dimensions_of_bonding": 3, "is_polar": true, "nearest_neighbours_Å": {"Al–P": 2.38, "Al–Se": 2.39, "Cd–P": 2.49}, "neighbours": {"Cd": "1 P at 2.49 Å and 3 Se at 2.63 Å [CdPSe₃ tetrahedron, angles 97 to 120°]", "Al1, Al2 and Al4": "4 P at 2.38 to 2.39 Å [AlP₄ tetrahedron]", "Al3": "3 P at 2.39 Å and 1 Se at 2.39 Å [AlP₃Se tetrahedron]", "P1": "3 Al at 2.38 Å and 1 Cd at 2.49 Å", "P2, P3 and P4": "4 Al at 2.38 to 2.39 Å", "Se": "1 Al at 2.39 Å and 3 Cd at 2.63 Å"}, "shortest_distances_of_other_pairs_Å": {"Al–Al": 3.87, "Cd–Cd": 3.92, "Cd–Al": 3.95}, "lowest_mixture_of_other_formulas": [{"formula": "AlP", "space_group": "F-43m", "share_of_atoms": 0.8, "formation_energy_eV_per_atom": -0.746, "structure_is_from": "the Materials Project"}, {"formula": "CdSe", "space_group": "P6_3mc", "share_of_atoms": 0.2, "formation_energy_eV_per_atom": -0.765, "structure_is_from": "the Materials Project"}], "energy_above_that_mixture_meV_per_atom": 32}, "notes_on_the_results": {"notes": ["Through its 1 P and 3 Se, Cd shares corners with 6 Cd (Cd–Se–Cd 97°) and 6 Al. Through their 4 P, Al1 and Al4 each share corners with 12 Al (Al–P–Al 108 to 110°). Through its 4 P, Al2 shares corners with 3 Cd and 9 Al (Al–P–Al 109 to 111°). Through its 3 P and 1 Se, Al3 shares corners with 3 Cd and 9 Al (Al–P–Al 108 to 111°).", "The formation energy is relative to hcp Cd, fcc Al, black P (measured enthalpies usually start from red P or else from white P, which lies higher) and trigonal Se.", "No moments survive from a start with parallel spins.", "The band gap is indirect, from Γ to the zone-boundary point k = (0, 0.5, 1). The least direct gap lies at the zone-boundary point k = (0, 0.5, 1). Here k is in the reciprocal axes of the conventional cell."]}, "run_times": {"relaxation_and_ground_state": ["The learned potential PET-MAD, first guess at the structure, which DFT may not use (10 atoms): 14 s on 4 vCPUs (AMD EPYC).", "r²SCAN single point, 2 runs (10 atoms): 10 s (49 k-points, spin-polarised) and 12 s (200 k-points) on 4 vCPUs (AMD EPYC).", "r²SCAN relaxation (10 atoms, 49 k-points, 4 steps): 8 s on 4 vCPUs (AMD EPYC).", "r²SCAN single point with band energies, 3 runs (10 atoms, 49 k-points): from 5 s (bands at 11 k-points) to 11 s (bands at 38 k-points) on 4 vCPUs (AMD EPYC), summing to 23 s.", "Together these used 4.5 vCPU-minutes."]}}